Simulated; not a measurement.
{"formula": "C16H20FeN14S2", "space_group": "P-1", "property": "band gap", "method": {"name": "HSE06, without phonons or spin–orbit coupling, but for the values that name the coupling", "program": "dft", "known_error": "In our tests on eight compounds of Cr, Fe, Co or Ni without moments, HSE06's gap was always wider than the measured one, by 0.5 to 2.3 eV, about as much as it lay above plain r²SCAN's."}, "notes": ["If this gap lies between the filled and the empty d levels of Fe, HSE06 may overstate it, since in pyrite it sets such levels over 1 eV farther apart than GW does (Zhang and Jiang, 2021, Front. Chem. 9, 747972).", "HSE06's band edges were sought on its k-mesh, at points where the ground state's bands lie at or near their edges, and where its own levels pointed to a narrower gap. So a place that symmetry doesn't fix is usually taken from those bands, and is only rough.", "Coordinates of k are in the reciprocal axes of the conventional cell."], "caution": "The crystal's structure or ground state is in some doubt; see the notes after the results.", "structure": {"cell": {"a": 7.714, "b": 8.412, "c": 9.504, "alpha": 76.1, "beta": 70.48, "gamma": 63.5}, "sites": [["Fe", "1a", 0, 0, 0], ["C", "2i", 0.1286, 0.31, 0.8893], ["C", "2i", 0.1574, 0.0232, 0.248], ["C", "2i", 0.1744, 0.1722, 0.7118], ["C", "2i", 0.2258, 0.5021, 0.4166], ["C", "2i", 0.3252, 0.6871, 0.8453], ["C", "2i", 0.3519, 0.3393, 0.5037], ["C", "2i", 0.354, 0.5569, 0.2701], ["C", "2i", 0.4479, 0.7889, 0.9538], ["N", "2i", 0.0831, 0.0327, 0.1547], ["N", "2i", 0.0997, 0.1746, 0.86], ["N", "2i", 0.2144, 0.391, 0.7681], ["N", "2i", 0.2426, 0.3013, 0.6563], ["N", "2i", 0.2717, 0.8144, 0.9305], ["N", "2i", 0.3962, 0.3464, 0.1103], ["N", "2i", 0.4774, 0.4095, 0.1786], ["H", "2i", 0.0915, 0.3448, 1.0008], ["H", "2i", 0.1173, 0.4712, 0.391], ["H", "2i", 0.1443, 0.6164, 0.4826], ["H", "2i", 0.1775, 0.0834, 0.6449], ["H", "2i", 0.2289, 0.6605, 0.8025], ["H", "2i", 0.2584, 0.6653, 0.2055], ["H", "2i", 0.4078, 0.2204, 0.4473], ["H", "2i", 0.4568, 0.6017, 0.288], ["H", "2i", 0.4817, 0.3539, 0.5122], ["H", "2i", 0.4587, 0.8694, 0.0206], ["S", "2i", 0.2678, 1.0018, 0.3738]], "relaxed_in": "r²SCAN+rVV10", "starting_structure": "a measured one from the Crystallography Open Database"}, "values": {"band_gap_eV": 4.08, "gap_type": "indirect, but nearly direct", "valence_top_at": "zone-boundary point k = (0, 0, 0.5)", "conduction_bottom_at": "zone-boundary point k = (0.5, 0, 0.5)", "least_direct_gap_eV": 4.11, "least_direct_gap_at": "near k = (0.28, −0.07, 0.53)", "band_gap_with_spin_orbit_eV": 4.06}, "ground_state": {"method": "r²SCAN+rVV10", "program": "dft", "energy_above_hull_meV_per_atom": 214, "band_gap_eV": 2.71, "magnetic_order": "none"}, "notes_on_the_results": {"notes": ["The gap with spin–orbit coupling is HSE06's, less the 0.02 eV that the coupling takes from the gap in r²SCAN on this structure.", "The remaining notes are on the crystal's structure and ground state.", "Its volume ends 9% smaller than in the measured structure from which it began. The calculation leaves out thermal and zero-point expansion.", "An atom of Fe has a shortest bond of 1.91 Å, against 2.11 in the starting structure. So it may have ended in a lower spin state than the real crystal's, and then the structure, moments and gap aren't the real one's."]}, "run_times": {"this_property": ["HSE06 single point with band energies (53 atoms, 18 k-points, bands at 7 k-points): 36 s on 32 vCPUs (AMD EPYC).", "r²SCAN single point, 2 runs (53 atoms): 8 s (18 k-points) and 22 s (80 k-points) on 16 vCPUs (AMD EPYC).", "r²SCAN single point with band energies, 2 runs (53 atoms, 18 k-points): 21 s (bands at 29 k-points) and 28 s (bands at 94 k-points) on 16 vCPUs (AMD EPYC).", "r²SCAN+SOC single point with band energies (53 atoms, 18 k-points, with a search for the band edges over many further k-points): 31 s on 16 vCPUs (AMD EPYC).", "Together these used 49 vCPU-minutes.", "Of these, the runs added for a study of the band edges with spin–orbit coupling (methods run: r²SCAN, r²SCAN+SOC) used 29 vCPU-minutes.", "A calculation may also rest on runs that weren't added for it."]}}